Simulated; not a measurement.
{"formula": "BaAl4S7", "space_group": "Pmn2_1", "property": "large polarons", "method": {"name": "r²SCAN, by Fröhlich's model and Feynman's solution of it, from the band masses, the Born charges and the vibrations at Γ", "program": "dft", "known_error": "In our tests on six simple semiconductors and halides, the electrons' coupling lay within 20% of the value that follows from measurements in five (listed by Devreese, arXiv:cond-mat/0004497) and was half of it in CuCl (whose measured phonon we took from memory), and holes, edges of d or f bands and compounds of Pb, Bi or Po weren't tested."}, "notes": ["Masses are in electron masses, at the polar phonons' energy from each band edge, and α is the Fröhlich coupling. The model leaves out short-range forces, which can trap a carrier whatever its α.", "Here k is in the reciprocal vectors of the cell that is given.", "The remaining notes are on the crystal's structure and ground state.", "The gap in r²SCAN is typically 20 to 30% too narrow, by our tests."], "caution": "Some of these results are doubtful; see the notes after them.", "structure": {"cell": {"a": 14.908, "b": 6.253, "c": 5.924}, "sites": [["Ba", "2a", 0, 0.1566, 0], ["Al", "4b", 0.1194, 0.6711, 0.4009], ["Al", "4b", 0.2479, 0.1848, 0.4179], ["S", "2a", 0, 0.856, 0.5152], ["S", "4b", 0.1168, 0.3283, 0.5058], ["S", "4b", 0.1193, 0.6939, 0.0232], ["S", "4b", 0.2511, 0.1672, 0.0286]], "relaxed_in": "r²SCAN", "starting_structure": "a measured one from the Crystallography Open Database"}, "values": {"electron_frohlich_coupling": 2.99, "electron_polaron_binding_meV": 70, "electron_polaron_mass_m_e": 1.1, "hole_frohlich_coupling": 5.36, "hole_polaron_binding_meV": 129, "hole_polaron_mass_m_e": null, "mean_longitudinal_polar_phonon_meV": 22}, "ground_state": {"method": "r²SCAN", "program": "dft", "energy_above_hull_meV_per_atom": 0, "magnetic_order": "none"}, "notes_on_the_results": {"notes": ["ε∞ is 4.55 and ε₀ is 12.8, and 1/ε∞ − 1/ε₀, as a mean over directions, is 0.142. The longitudinal polar modes that screen most lie between 8 and 67 meV. One mean stands for them only roughly.", "Electrons, at Γ: the conductivity mass is 0.50, and α uses ⟨√m⟩² = 0.60. Summed over the polar modes, α is 2.99, and with a mean phonon of 22 meV the length √(ħ/2mω) is 16.9 Å. The polaron is bound by 69.8 meV, and its mass is 1.1. With the band's anisotropy, the coupling is taken to add to the polaron's mass as α = 3.67 would in a round band. By direction and band, the masses run from about 0.24 to 1.4 or more, so one mass stands for them only roughly.", "Holes, at the zone-boundary point k = (0.5, 0, 0.5): the conductivity mass is 1.8, and α uses ⟨√m⟩² = 1.9, over 2 bands. Summed over the polar modes, α is 5.36, and with a mean phonon of 22 meV the length √(ħ/2mω) is 9.5 Å. The polaron is bound by 129 meV, and its mass is 10. With the band's anisotropy, the coupling is taken to add to the polaron's mass as α = 5.73 would in a round band. The bands' mixing, which is left out, would make the polaron heavier. By direction and band, the masses run from about 1.0 to 6.1 or more, so one mass stands for them only roughly. The polaron's mass counts as no value, since at so strong a coupling it rises steeply with any error in α, and the carrier may trap itself."]}, "run_times": {"this_property": ["r²SCAN DFPT Γ-point phonons, permittivity and Born charges with their ground state (24 atoms, 18 k-points, 18-point k-mesh for the density and further k-points of its own for the field's response): 72 s on 16 vCPUs (AMD EPYC).", "r²SCAN DFPT Γ-point phonons with their ground state (24 atoms, 72 k-points): 2.1 min on 16 vCPUs (AMD EPYC).", "r²SCAN single point with band energies, 2 runs (24 atoms, 18 k-points, bands at 56 k-points): 16 to 30 s each on 16 vCPUs (AMD EPYC).", "r²SCAN single point with band energies (24 atoms, 18 k-points, bands at 4 k-points): 15 s on 4 vCPUs (AMD EPYC).", "Together these used 66 vCPU-minutes."]}}